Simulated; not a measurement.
{"formula": "C6H10O", "space_group": "P2_12_12_1", "property": "electric field gradients and quadrupole couplings", "method": {"name": "r²SCAN+rVV10", "program": "dft", "known_error": "In our tests on 74 crystals, 83 quadrupole couplings of various elements lay typically 10% from the measured ones, and within 25% four times in five, though small ones can be far off."}, "notes": ["The gradients are for atoms at rest. Vzz is the tensor's principal value of largest size. A coupling is the size of eQVzz/h, for the isotope's tabulated quadrupole moment Q (Stone, IAEA, INDC(NDS)-0833, 2021). A site's number counts its element's sites in the structure's order.", "Our tests had no ²H. Where water or a CH₃, NH₃ or NH₄ group turns, a measured coupling is an average, and can be far smaller.", "The remaining notes are on the crystal's structure and ground state.", "In a crystal of molecules, the gap in r²SCAN+rVV10 was typically 35 to 45% narrower than by G₀W₀ in our tests."], "caution": "Some of these results are doubtful; see the notes after them.", "values": {"sites": {"C1": {"Vzz_1e21_V_per_m2": 5.69, "asymmetry": 0.18}, "C2": {"Vzz_1e21_V_per_m2": 0.75, "asymmetry": 0.86}, "C3": {"Vzz_1e21_V_per_m2": -0.63, "asymmetry": 0.34}, "C4": {"Vzz_1e21_V_per_m2": 0.78, "asymmetry": 0.73}, "C5": {"Vzz_1e21_V_per_m2": -0.34, "asymmetry": 0.34}, "C6": {"Vzz_1e21_V_per_m2": -0.64, "asymmetry": 0.44}, "H1": {"Vzz_1e21_V_per_m2": 2.72, "asymmetry": 0.02, "isotope": "2H", "quadrupole_coupling_size_MHz": 0.188, "highest_NQR_line_MHz": 0.142}, "H2": {"Vzz_1e21_V_per_m2": 2.79, "asymmetry": 0.03, "isotope": "2H", "quadrupole_coupling_size_MHz": 0.193, "highest_NQR_line_MHz": 0.146}, "H3": {"Vzz_1e21_V_per_m2": 2.66, "asymmetry": 0.0, "isotope": "2H", "quadrupole_coupling_size_MHz": 0.184, "highest_NQR_line_MHz": 0.138}, "H4": {"Vzz_1e21_V_per_m2": 2.66, "asymmetry": 0.02, "isotope": "2H", "quadrupole_coupling_size_MHz": 0.184, "highest_NQR_line_MHz": 0.139}, "H5": {"Vzz_1e21_V_per_m2": 2.73, "asymmetry": 0.02, "isotope": "2H", "quadrupole_coupling_size_MHz": 0.188, "highest_NQR_line_MHz": 0.142}, "H6": {"Vzz_1e21_V_per_m2": 2.73, "asymmetry": 0.02, "isotope": "2H", "quadrupole_coupling_size_MHz": 0.189, "highest_NQR_line_MHz": 0.143}, "H7": {"Vzz_1e21_V_per_m2": 2.71, "asymmetry": 0.03, "isotope": "2H", "quadrupole_coupling_size_MHz": 0.187, "highest_NQR_line_MHz": 0.141}, "H8": {"Vzz_1e21_V_per_m2": 2.74, "asymmetry": 0.03, "isotope": "2H", "quadrupole_coupling_size_MHz": 0.19, "highest_NQR_line_MHz": 0.143}, "H9": {"Vzz_1e21_V_per_m2": 2.78, "asymmetry": 0.01, "isotope": "2H", "quadrupole_coupling_size_MHz": 0.192, "highest_NQR_line_MHz": 0.145}, "H10": {"Vzz_1e21_V_per_m2": 2.79, "asymmetry": 0.03, "isotope": "2H", "quadrupole_coupling_size_MHz": 0.193, "highest_NQR_line_MHz": 0.146}, "O": {"Vzz_1e21_V_per_m2": -18.2, "asymmetry": 0.31, "Vzz_axis": "at 90° to its shortest bond (to C)", "isotope": "17O", "quadrupole_coupling_size_MHz": 11.3, "highest_NQR_line_MHz": 3.32}}}, "structure": {"cell": {"a": 5.166, "b": 6.993, "c": 14.673}, "sites": [["C", "4a", -0.032, 0.1717, 0.4091], ["C", "4a", 0.0591, 0.3141, 0.1106], ["C", "4a", 0.1006, 0.4845, 0.0465], ["C", "4a", 0.2381, 0.9981, 0.7973], ["C", "4a", 0.2126, 0.8164, 0.349], ["C", "4a", 0.2212, 0.177, 0.3586], ["H", "4a", 0.0952, 0.1797, 0.0747], ["H", "4a", 0.0415, -0.0048, 0.7696], ["H", "4a", 0.0295, 0.9717, 0.5123], ["H", "4a", 0.1266, 0.8196, 0.9107], ["H", "4a", 0.1449, 0.1994, 0.9039], ["H", "4a", 0.2015, 0.3204, 0.1659], ["H", "4a", 0.1328, 0.0084, 0.2383], ["H", "4a", 0.2983, 0.4927, 0.0203], ["H", "4a", 0.239, 0.6941, 0.3034], ["H", "4a", 0.266, 0.6884, 0.8211], ["O", "4a", 0.1714, 0.8121, 0.0849]], "relaxed_in": "r²SCAN+rVV10", "starting_structure": "a measured one from the Crystallography Open Database"}, "ground_state": {"method": "r²SCAN+rVV10", "program": "dft", "energy_above_hull_meV_per_atom": 100, "magnetic_order": "none"}, "notes_on_the_results": {"notes": ["By Löwdin's projections, O's p orbital along the axis of Vzz holds 1.86 electrons, and the two across it 1.44 each on average. These counts move charge from anions to cations, so they compare only between sites with like neighbours, and to about 0.03 electron. In our tests such counts followed large changes of a gradient, but not always those of about 10%.", "Where the asymmetry is near 1, Vzz's sign and axis say little.", "The remaining notes are on the crystal's structure and ground state.", "Its volume ends 8% smaller than in the measured structure from which it began. The calculation leaves out thermal and zero-point expansion."]}, "run_times": {"this_property": ["r²SCAN+rVV10 single point with electric field gradients (68 atoms, 72 k-points): 23 s on 16 vCPUs (AMD EPYC).", "r²SCAN+rVV10 single point (68 atoms, 72 k-points): 38 s on 16 vCPUs (AMD EPYC).", "Together these used 16 vCPU-minutes."]}}